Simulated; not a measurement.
{"material": "an amorphous solid of 70.5% SiO₂, 10.4% CaO, 13.2% Na₂O, 5.9% MgO by moles", "nominal_atomic_percent": {"Ca": 3.65, "Mg": 2.09, "Na": 9.31, "O": 60.1, "Si": 24.85}, "how_its_cells_were_made": "The learned potential PET-MAD-S 1.6 cooled 6 melts of about 100 atoms (starting temperature 3700 to 4100 K) at 81 to 90 K/ps, with its pressure corrected to DFT's, to 45% of their starting temperature, and then to 300 K in a few ps. VASP, in r²SCAN+rVV10 without spin, then relaxed each glass's atoms and volume at 0 K. Springs kept the hot anions from pairing. So fast a quench leaves more disorder than a real glass has, and the composition may really crystallise or unmix.", "cells": 6, "density": {"method": "The volume that VASP's r²SCAN+rVV10 gave after the learned potential's quench.", "known_error": "It was 4% from the measured density (root mean square) in 45 oxide glasses and dense films.", "g_per_cm3": 2.46}, "thermal_conductivity": {"method": "Calculated by the harmonic theory of Allen and Feldman, in r²SCAN+rVV10 without spin, by our plane-wave PAW DFT code. That relaxed each cell's atoms again at its volume, to 0.003 eV/Å, and found its force constants by perturbation theory, at 500 eV and Γ. They were interpolated to 4×4×4 wavevectors, with the long-ranged forces of the Born charges. A mode's diffusivity sums its couplings to the others by the heat flux, and we gave that sum's delta function a Gaussian's standard deviation of 1.3 to 1.4 meV, which is four spacings of the lower half of the modes. The modes have Bose–Einstein statistics, and the structure is frozen at every temperature. Anharmonicity, the long free paths of sound waves, any electrons' heat and a film's interfaces are left out.", "known_error": "It usually reads low, and it failed its check on films. For about 55 bulk oxide glasses at room temperature, it gave a median 0.8 of the measured value, and 0.65 to 1.1 for eight in ten. About a quarter of those were measured as diffusivities, which we multiplied by our own heat capacities. For 19 oxide and nitride films the median was 0.8 too, but that range was 0.5 to 1.6, and it predicted the changes between one laboratory's films no better than assuming none. In–Zn and In–Ga–Zn oxides read 0.45 to 0.75, and no oxide of Hf or Zr could be checked. Other temperatures are nearly unchecked, and the cold values can be much lower still, as Si₃N₄'s was at 100 K.", "numerical_tests": "In tests on three to fourteen oxide cells each, other k-points, a higher cutoff or HSE06 moved the value at 300 K by under 2%. Twice the atoms moved Al₂O₃'s by 2%, and SiO₂'s by −1 ± 8%. VASP's force constants, with our own sum, agreed within 3% in two cells.", "cautions": ["Some of these results are doubtful; see the notes after them."], "at_300_k_w_per_m_k": 0.818, "its_standard_error_over_the_cells": 0.03, "by_cell_at_300_k_w_per_m_k": {"1": 0.685, "2": 0.815, "3": 0.889, "4": 0.905, "5": 0.773, "6": 0.842}, "thermal_diffusivity_at_300_k_mm2_per_s": 0.422, "by_temperature_w_per_m_k": {"100 K": 0.443, "150 K": 0.595, "200 K": 0.696, "250 K": 0.766, "300 K": 0.818, "400 K": 0.889, "500 K": 0.934, "600 K": 0.963}, "notes_on_the_results": {"cautions": ["In cells 4 and 6, some interpolated modes away from Γ are imaginary, and are left out."]}}, "minimum_thermal_conductivity": {"method": "Cahill and Pohl's formula, for comparison, with the speeds of sound from Voigt's averages of VASP's r²SCAN+rVV10 elastic constants. For those a learned potential proposed how the ions follow a strain.", "known_error": "For about 75 oxides and nitrides, the value at 300 K was a median 1.0 times the measured one, and 0.7 to 1.6 for eight in ten. Such cells' Young's moduli average about a fifth under the measured ones, so the speeds are probably a tenth low.", "longitudinal_and_transverse_speeds_km_per_s": [5.27, 3.02], "at_300_k_w_per_m_k": 0.96, "at_high_temperature_w_per_m_k": 1.1}, "thermodynamics": {"method": "Our harmonic sums over the same r²SCAN+rVV10 modes of our DFT code, at constant volume.", "known_error": "They weren't checked against measurements. They leave out anharmonicity, expansion, the glass transition and the configurational entropy.", "heat_capacity_j_per_g_k": {"100 K": 0.322, "150 K": 0.481, "200 K": 0.605, "250 K": 0.705, "300 K": 0.786, "400 K": 0.906, "500 K": 0.986, "600 K": 1.04}, "vibrational_entropy_at_300_k_j_per_k_and_mole_of_atoms": 16.9, "zero_point_energy_mev_per_atom": 90.8}, "vibrations": {"method": "Our sums over the same harmonic r²SCAN+rVV10 modes and Allen–Feldman diffusivities of our DFT code, with the cells pooled. A participation ratio is 1 where all atoms share a mode's energy equally.", "known_error": "They weren't checked against measurements. In four cells of various glasses, VASP's wavenumbers agreed within about 5 cm⁻¹ (root mean square). So small a cell describes the lowest band poorly, and overstates a localised mode's participation ratio.", "columns": ["per cent of the modes", "their mean diffusivity in mm²/s", "per cent of the conductivity at 300 K", "their mean participation ratio at Γ", "per cent of the infrared intensity at Γ, by the Born charges of every cell"], "by_wavenumber_per_cm": {"0 to 100": [7.8, 0.747, 20.8, 0.34, 0.6], "100 to 200": [16.1, 0.55, 30.7, 0.35, 2.4], "200 to 300": [14.2, 0.449, 20.6, 0.4, 3.7], "300 to 400": [12.5, 0.325, 11.7, 0.43, 5.0], "400 to 500": [11.6, 0.29, 8.4, 0.42, 11.2], "500 to 600": [6.0, 0.191, 2.5, 0.33, 3.9], "600 to 700": [4.4, 0.199, 1.5, 0.3, 3.2], "700 to 800": [5.4, 0.18, 1.3, 0.23, 4.6], "800 to 900": [2.9, 0.087, 0.3, 0.13, 5.3], "900 to 1000": [5.0, 0.116, 0.5, 0.12, 22.0], "1000 to 1100": [8.8, 0.208, 1.1, 0.21, 27.2], "1100 to 1200": [4.8, 0.254, 0.6, 0.17, 9.3], "1200 to 1300": [0.5, 0.122, 0.0, 0.03, 1.6]}}, "dielectric_response": {"method": "Perturbation theory in r²SCAN+rVV10 by our DFT code, on a shifted 2×2×2 mesh, with the ions' part from the harmonic modes at Γ. One soft mode can dominate that part in a cell, so these are medians over every cell.", "known_error": "These weren't themselves checked against measurements. In 356 oxide cells both constants were a median 2% above those of a method in VASP, whose static constant erred by about 25% against measured oxides. That one was 1.6 to 1.8 times too high for five of nine films with much La or Zr, and only 0.4 to 0.6 of the four highest measured constants, those of Nb₂O₅, SrTa₂O₆, LaLuO₃ and a bismuth borate.", "electronic_dielectric_constant": 2.32, "static_dielectric_constant": 6.22, "mean_born_charges_e": {"Ca": 2.28, "Mg": 1.95, "Na": 1.08, "O": -1.64, "Si": 3.07}}, "run_times": ["r²SCAN+rVV10 relaxation, perturbation theory with a field and Allen–Feldman sums in our DFT code, 6 runs (96 to 102 atoms): 439 to 551 s each on 16 vCPUs (AMD EPYC)."]}